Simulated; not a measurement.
{"formula": "Ca2ZrMoO6", "space_group": "P2_1/c", "property": "dielectric response", "method": {"name": "r²SCAN+U (U = 2.7 eV on Mo) finite displacements for the vibrations and the Born charges, by forces and Berry phases, and HSE06 perturbation theory for the electronic permittivity, at 0 K, in its magnetic order and averaged over that order's domains", "program": "dft", "known_error": "In our tests of this method on magnetic insulators in which HSE06 gave a value, most of them with a U, the electronic permittivity was typically 5% from the measured one (12 crystals, whose mean errors reached 10%), and the static one typically 7% (15, many measured at room temperature, whose mean errors reached 21%), but no tested crystal had a moment on a 4d or 5d metal."}, "notes": ["Perturbation theory here doesn't take r²SCAN with spin, so the electronic permittivity is HSE06's, on the same structure.", "The indices and the reflectance, at normal incidence, hold well below the gap and above the vibrations, and the polarisability is by Clausius and Mossotti's relation. A single permittivity is a mean over directions, and the single index and the reflectance follow from the mean electronic permittivity. The principal indices are listed lowest first, and the birefringence is their spread.", "Tensors have x along a and y in the plane of a and b, and a Born tensor is that of the atom at its site's listed position, with a row for each direction of the field. An element's sites are numbered in the structure's order.", "The listed frequencies are harmonic, at Γ and transverse, with each degenerate set given once. Stability away from Γ wasn't calculated.", "The remaining notes are on the crystal's structure and ground state.", "The gap in r²SCAN+U may be too narrow, but a U on Mo or W can also open a gap in a crystal that is really a metal.", "r²SCAN+U can choose the wrong magnetic order, or give one to a crystal that really has none."], "caution": "Some of these results are doubtful; see the notes after them.", "values": {"static_permittivity": 26.2, "electronic_permittivity": 4.75, "ionic_permittivity": 21.4, "refractive_index": 2.18, "principal_refractive_indices": [2.145, 2.197, 2.197], "birefringence": 0.052, "reflectance_below_the_gap": 0.138, "electronic_polarisability_Å3_per_formula_unit": 16.5, "static_permittivity_tensor": [[21.7, 0, 0.2], [0, 24.1, 0], [0.2, 0, 32.6]], "electronic_permittivity_tensor": [[4.6, 0, 0.01], [0, 4.83, 0], [0.01, 0, 4.83]], "born_charges_e": [{"site": "Ca", "mean": 2.45, "tensor": [[2.46, -0.02, -0.03], [-0.29, 2.49, 0.06], [0.01, 0.08, 2.4]]}, {"site": "Zr", "mean": 6.11, "tensor": [[5.95, -0.49, 0.87], [0.52, 6.27, -0.02], [-0.68, 0.15, 6.12]]}, {"site": "Mo", "mean": 5.25, "tensor": [[4.7, -1.03, -0.3], [-0.5, 5.33, 0.18], [0.53, -0.15, 5.73]]}, {"site": "O1", "mean": -2.75, "tensor": [[-1.86, 0.06, -0.13], [-0.06, -1.67, -0.02], [-0.05, 0.05, -4.71]]}, {"site": "O2", "mean": -2.63, "tensor": [[-2.91, 1.38, -0.12], [1.22, -3.22, 0.2], [0.08, 0.12, -1.75]]}, {"site": "O3", "mean": -2.75, "tensor": [[-3.01, -1.5, -0.01], [-1.55, -3.39, 0.16], [0.03, 0.24, -1.86]]}], "infrared_active_frequencies_cm-1": [99, 118, 138, 147, 148, 166, 172, 198, 208, 220, 230, 240, 251, 254, 279, 281, 290, 306, 307, 329, 351, 352, 371, 383, 415, 417, 456, 484, 501, 506, 508, 519, 525], "permittivity_that_each_adds": [0.19, 1.88, 0.29, 0.53, 0.0, 1.8, 0.2, 1.38, 1.73, 0.02, 3.73, 0.04, 1.66, 0.96, 0.08, 0.1, 0.02, 1.36, 0.05, 0.29, 1.01, 0.19, 1.16, 0.2, 0.05, 0.09, 0.01, 0.04, 0.24, 0.21, 0.77, 0.49, 0.6], "other_optical_frequencies_cm-1": [149, 166, 170, 178, 182, 215, 226, 238, 255, 288, 294, 341, 350, 354, 402, 408, 424, 447, 558, 588, 613, 731, 749, 777], "highest_polar_longitudinal_frequency_cm-1": 746}, "structure": {"cell": {"a": 5.543, "b": 5.713, "c": 9.645, "beta": 125.28}, "sites": [["Ca", "4e", 0.2656, 0.0519, 0.7492], ["Zr", "2a", 0, 0, 0], ["Mo", "2d", 0.5, 0, 0.5], ["O", "4e", 0.1532, 0.0353, 0.2554], ["O", "4e", 0.2559, 0.7053, 0.0567], ["O", "4e", 0.3588, 0.2095, 0.0538]], "relaxed_in": "r²SCAN+U (U = 2.7 eV on Mo)", "starting_structure": "a calculated one from the Alexandria database"}, "ground_state": {"method": "r²SCAN+U", "program": "dft", "energy_above_hull_meV_per_atom": 8, "magnetic_order": "antiferromagnetic"}, "notes_on_the_results": {"notes": ["Of the 21.4 that the ions add to the mean permittivity, 3.73 comes from the vibration at 230 cm⁻¹ (kinetic energy 44% Zr, 35% O and 15% Mo), 1.88 from that at 118 cm⁻¹ (36% Zr, 29% O and 28% Mo) and 1.80 from that at 166 cm⁻¹ (54% Ca, 25% Mo and 14% O). The lowest vibration that adds 0.1 or more is at 99 cm⁻¹ (29% Zr, 29% Mo, 26% O and 16% Ca), and adds 0.19. The polar vibrations' mean frequency, weighted by what each adds and taken over inverse squares, is 206 cm⁻¹.", "The lowest optical vibration's kinetic energy is 29% Zr, 29% Mo, 26% O and 16% Ca, and the highest one's 100% O.", "Where the gap without exact exchange is narrow or closed, as it is here, HSE06's electronic permittivity can be far off.", "The structure's symmetry forbids piezoelectricity.", "For comparison, the crystal was relaxed again and calculated wholly in PBEsol, with a U of 4.38 eV on Mo. Its volume there is 1.3% smaller. Its gap on the k-mesh is then 1.48 eV. That gives a mean electronic permittivity of 5.35 and a static one of 26.2, with the lowest vibration at 95 cm⁻¹. That relaxation, and any run in PBEsol with phonons or Berry phases, count in this record's times, but not in its values."]}, "run_times": {"this_property": ["r²SCAN+U finite-difference Γ-point phonons with their ground state (40 atoms, 32 k-points, spin-polarised): 2.9 h on 16 vCPUs (Intel Xeon).", "r²SCAN+U single point with Berry-phase polarisation, 61 runs (40 atoms, 4×4×4 k-mesh, spin-polarised): 63 s to 4.6 min each on 16 vCPUs, summing to 2.3 h.", "HSE06 single point (40 atoms, 12 k-points, spin-polarised): 23 min on 16 vCPUs (Intel Xeon).", "HSE06 DFPT permittivity and Born charges with their ground state (40 atoms, 12 k-points, further k-points of its own for the field's response, spin-polarised): 12 min on 32 vCPUs (Intel Xeon).", "PBEsol+U single point, 3 runs (40 atoms, spin-polarised): from 16 s (16 k-points) to 42 s (90 k-points) on 16 vCPUs (AMD EPYC), summing to 76 s.", "PBEsol+U search for the lowest filling of the orbitals (40 atoms, 8 k-points, spin-polarised, light settings): 3.5 min on 4 vCPUs (AMD EPYC).", "PBEsol+U relaxation (40 atoms, 16 k-points, spin-polarised, 7 steps): 37 s on 16 vCPUs (AMD EPYC).", "PBEsol+U single point with band energies, 3 runs (40 atoms, 90 k-points, spin-polarised): from 53 s (bands at 17 k-points) to 96 s (bands at 93 k-points) on 16 vCPUs (AMD EPYC), summing to 3.6 min.", "PBEsol+U DFPT Γ-point phonons, permittivity and Born charges with their ground state (40 atoms, 36 k-points, further k-points of its own for the field's response, spin-polarised): 37 min on 16 vCPUs (Intel Xeon).", "Together these used 108 vCPU-hours."]}}